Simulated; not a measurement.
{"formula": "InSCl", "space_group": "P2_1/c", "property": "electric field gradients and quadrupole couplings", "method": {"name": "r²SCAN+rVV10", "program": "dft", "known_error": "In our tests on 74 crystals, 83 quadrupole couplings of various elements lay typically 10% from the measured ones, and within 25% four times in five, though small ones can be far off."}, "notes": ["The gradients are for atoms at rest. Vzz is the tensor's principal value of largest size. A coupling is the size of eQVzz/h, for the isotope's tabulated quadrupole moment Q (Stone, IAEA, INDC(NDS)-0833, 2021).", "Spin–orbit coupling is left out, which can move the gradients at and beside In. In our tests it moved some heavy elements' by next to nothing, and Bi's in Bi₂Se₃ by over half.", "The remaining notes are on the crystal's structure and ground state.", "The gap in r²SCAN+rVV10 is typically 20 to 30% too narrow, by our tests."], "caution": "Some of these results are doubtful; see the notes after them.", "values": {"sites": {"In": {"Vzz_1e21_V_per_m2": -17.5, "asymmetry": 0.61, "isotope": "115In", "quadrupole_coupling_size_MHz": 327, "highest_NQR_line_MHz": 52.8}, "S": {"Vzz_1e21_V_per_m2": -5.95, "asymmetry": 0.47, "isotope": "33S", "quadrupole_coupling_size_MHz": 9.99, "highest_NQR_line_MHz": 5.18}, "Cl": {"Vzz_1e21_V_per_m2": -3.56, "asymmetry": 0.94, "Vzz_axis": "at 76° to its shortest bond (to In)", "isotope": "35Cl", "quadrupole_coupling_size_MHz": 7.03, "highest_NQR_line_MHz": 4.0}}}, "structure": {"cell": {"a": 6.441, "b": 7.345, "c": 6.714, "beta": 112.4}, "sites": [["In", "4e", -0.0274, 0.1265, 0.2681], ["S", "4e", 0.2346, 0.622, 0.9741], ["Cl", "4e", 0.256, 0.1225, 0.0156]], "relaxed_in": "r²SCAN+rVV10", "starting_structure": "a calculated one, made by putting other elements into a structure from the Materials Project or the Crystallography Open Database and relaxing it with the learned potential PET-OMat"}, "ground_state": {"method": "r²SCAN+rVV10", "program": "dft", "energy_above_hull_meV_per_atom": 0, "magnetic_order": "none"}, "notes_on_the_results": {"notes": ["By Löwdin's projections, Cl's p orbital along the axis of Vzz holds 1.85 electrons, and the two across it 1.77 each on average. These counts move charge from anions to cations, so they compare only between sites with like neighbours, and to about 0.03 electron. In our tests an imbalance of under 0.2 electron followed the gradient poorly.", "Where the asymmetry is near 1, Vzz's sign and axis say little.", "The remaining notes are on the crystal's structure and ground state.", "The crystal's relaxation moved far from the starting structure.", "Learned potentials relaxed some other structures of this formula and put them higher, and DFT didn't calculate them, so one may still be lower."]}, "run_times": {"this_property": ["r²SCAN+rVV10 single point with electric field gradients (12 atoms, 150 k-points): 4 s on 16 vCPUs (AMD EPYC).", "r²SCAN+rVV10 single point (12 atoms, 150 k-points): 13 s on 16 vCPUs (Intel Xeon).", "Together these used 4.5 vCPU-minutes."]}}